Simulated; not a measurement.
{"subject": "A step of wet etching: the Si–Sb bond of Si(OH)₃–SbH₂, attacked in water by water, with 3 further water molecules", "context": "The cluster is a free molecule that stands for one site of antimony-doped silicon, with no lattice to hold it. The etchant is met in rinses and every aqueous bath. Clusters and etchants are crossed systematically, so this needn't be a workable etch, and one step's rate isn't a film's etch rate.", "cluster_smiles": "O[Si:1](O)(O)[SbH2:2]", "etchant_smiles": "[OH2:3]", "numbered_atoms": "1 is the centre, 2 leaves it, and 3 or an atom like it attacks. Protons on N, O, S and halogens are free to move, so the names are of the starting forms.", "total_charge": 0, "method": {"search": "A learned potential (OrbMol-v2), with a correction for the solvent that we fitted to DFT, searched at random for the complexes, intermediates and saddles, with protons passing directly or by way of the other molecules. It kept only paths on which the named etchant breaks the named bond, though a water may bind the centre too, and which leave the cluster's other bonds whole. So an attack by another of the molecules, on another bond or on a capping group may be faster. Most of that search ran on a quicker network that we taught to copy the potential, which then refined the lowest. All structures are closed shells, so no path by way of radicals, or of the solid's own electrons and holes, was searched.", "structures_and_vibrations": "B3LYP-D4 in PySCF, in a C-PCM continuum of water with SMD's radii (but at least 2 Å for metals), then converged the lowest candidates, followed each saddle downhill to both its ends by relaxations in short steps, and gave the vibrations, by differences of its forces. Its basis is def2-SVP on H to F, and def2-TZVP on heavier atoms without the main groups' f functions, with diffuse functions on N, chalcogens and halogens. Every structure, vibration and energy here is from DFT or beyond. ", "energies": "Final energies are single points by PySCF, in the def2-TZVPD basis with density fitting, in SMD's continuum of water at 25 °C, with SMD18's radii for Br and I and at least 2 Å for each metal. Elements past Kr have def2's scalar-relativistic core potentials, and there is no other relativity, no spin–orbit coupling and no counterpoise correction. The second continuum is C-PCM, with 1.2 times the van der Waals radii (1.32 Å for H, and at least 2.4 Å for metals) and no surface tensions. The values in a vacuum are on the same structures. There most ions with two or more negative charges don't bind their last electrons, which only the basis holds in. CCSD(T) is a composite estimate of its basis limit in a vacuum, with ωB97M-V's solvation energy added: Hartree–Fock in quadruple zeta, MP2's correlation extrapolated from triple and quadruple zeta (both by PySCF), and Psi4's DLPNO-CCSD(T) less its local MP2 in triple zeta, with its normal cut-offs, but for a tight one on pairs and looser ones on triples. The bases are jun-cc-pV(n+d)Z for H, B to F and Al to Cl, cc-pwCVnZ for the d block, and aug-cc-pwCVnZ less its highest diffuse shell for the heavier p block, with core potentials from Cu on. The d block's outer cores and the heavier p block's d shells are correlated, and other cores are frozen. On 14 small reactions of ours, the local approximation was 0.014 eV (0.6% of their mean size) from canonical CCSD(T) on average, and at most 0.04 eV (3%), and bound every complex a little too weakly.", "charges_and_bond_orders": "Charges, Wiberg's bond orders (both in intrinsic atomic orbitals) and frontier levels are ωB97M-V's in SMD. Atoms are numbered by their lines in that point's own structure, and angles are in degrees.", "free_energies": "A free energy adds to each method's energy the zero-point and thermal terms of a rigid rotor and harmonic oscillator, with Grimme's free-rotor entropy for soft modes, at 1 mol/L. Each state is the lowest arrangement that was found for it, with no symmetry number or entropy of conformers, so values are for one bond. Changes of conformer and of hydrogen bonds, the moves of protons away from an intermediate's centre or within the reactants' and products' complexes, and a metal's uptake of water are all taken to be fast.", "barriers_and_rates": "The barrier is the largest rise in free energy along the path, from the separate reactants, their complex, or any intermediate that is reached before that rise's top. B3LYP-D4, with estimated thermal terms, judges which minima off the path are so reached. But where such a minimum seemed deep enough to raise the barrier, and its way in lay within about 30 kJ/mol of that top, ωB97M-V at 25 °C settles it for all methods. Every method's barrier is along the path that is lowest by ωB97M-V, which needn't be its own lowest. Rates are Eyring's, with no tunnelling or recrossing. The continuum is that of pure water at 25 °C at every temperature, which is a rough stand-in for a hot or concentrated bath, and its own entropy is counted in the energy. Bringing molecules together costs a gas's entropy here, so a barrier from the separate reactants probably grows too fast with temperature, by roughly 15 kJ/mol in 100 K, and these rates give no reliable activation energy."}, "known_errors": "These calculations missed their check against measurements, in every method. On 31 measured rates of molecules in water, ωB97M-V's barriers are 13 kJ/mol (17%) off on average, which is over a hundredfold in rate. It orders 49 of 53 clearly different pairs of molecules' rates rightly, but its differences are about as far off as the measured ones are large. Against 19 etch rates of Si, Ge and their compounds, each taken as one site's barrier, it's 27 kJ/mol (30%) off, and orders only 16 of 21 clear pairs rightly, so it doesn't predict selectivities. Its 22 activation energies are 30 kJ/mol (51%) too low on average. No molecule tested an oxidation, fluoride's attack on Si, or any bond of Si or Ge but Si–O, and nothing tested HfO₂, ZrO₂, a low-k film or any III–V compound but AlN. In our own tests, three new searches in place of the one, with an earlier and less thorough way of following them up, moved 102 barriers by 4 kJ/mol (6%) on average, 13 of them by over 10, and by at most 26. Converging and vibrating the structures again in a triple-zeta basis on every atom moved 21 smaller cases' barriers by 1.2 kJ/mol (1.4%) on average, and by at most 4. The forces leave out the grid's response. Adding it, on a finer grid, moved 34 structures' free energies by 0.3 kJ/mol on average (0.4% of a typical barrier), and by at most 3.", "separate_reactants": {"about": "The zero of every level is the cluster alone at 1 mol/L, and the etchant together with its waters at 13.8 mol/L, which is pure water's 55.3 shared among such clusters, each in the continuum.", "cluster": {"centre": "Si2", "centre's_charge": 1.55, "centre's_neighbours": [{"atoms": "Si2–Sb5", "group": "SbH₂, which leaves", "length_ang": 2.591, "bond_order": 0.91, "charge": 0.13}, {"atoms": "Si2–O1", "group": "OH", "length_ang": 1.649, "bond_order": 0.73, "charge": -0.92, "hydrogen_bonds_accepted": 0, "angle_from_the_leaving_atom": 112}, {"atoms": "Si2–O3", "group": "OH", "length_ang": 1.649, "bond_order": 0.73, "charge": -0.92, "hydrogen_bonds_accepted": 0, "angle_from_the_leaving_atom": 112}, {"atoms": "Si2–O4", "group": "OH", "length_ang": 1.649, "bond_order": 0.74, "charge": -0.92, "hydrogen_bonds_accepted": 0, "angle_from_the_leaving_atom": 115}], "highest_filled_eV": -8.813, "lowest_empty_eV": 0.687}, "etchant_with_its_waters": {"molecules": "4 H₂O", "highest_filled_eV": -11.552}}, "mechanism": "associative: the centre takes a new group, and the bond breaks afterwards", "lowest_path_found": [{"point": "the reactants' complex", "molecules": "SbSiH₅O₃ + 4 H₂O", "free_energy_at_25_C_kJ_per_mol": {"ωB97M-V": 11.8, "PBE0-D3(BJ)": 6.7, "r²SCAN-D4": 5.7, "LC-ωPBE-D3(BJ)": 11.2, "ωB97M-V in C-PCM": 13.1}, "energy_without_thermal_terms_by_ωB97M-V_kJ_per_mol": -40.4, "centre": "Si2", "centre's_charge": 1.54, "centre's_neighbours": [{"atoms": "Si2–Sb5", "group": "SbH₂, which leaves", "length_ang": 2.594, "bond_order": 0.9, "charge": 0.1}, {"atoms": "Si2–O1", "group": "OH", "length_ang": 1.639, "bond_order": 0.76, "charge": -0.94, "hydrogen_bonds_accepted": 0, "angle_from_the_leaving_atom": 111}, {"atoms": "Si2–O3", "group": "OH", "length_ang": 1.651, "bond_order": 0.74, "charge": -0.91, "hydrogen_bonds_accepted": 0, "angle_from_the_leaving_atom": 117}, {"atoms": "Si2–O4", "group": "OH", "length_ang": 1.653, "bond_order": 0.73, "charge": -0.91, "hydrogen_bonds_accepted": 1, "angle_from_the_leaving_atom": 108}]}, {"point": "saddle 1", "what": "Between the two ends of its descents, Si2–O7 forms.", "unstable_mode_per_cm": "104i", "that_mode_mostly_changes": ["Si2–O7"], "free_energy_at_25_C_kJ_per_mol": {"ωB97M-V": 55.4, "PBE0-D3(BJ)": 61.8, "r²SCAN-D4": 57.0, "LC-ωPBE-D3(BJ)": 60.3, "ωB97M-V in C-PCM": 55.6}, "energy_without_thermal_terms_by_ωB97M-V_kJ_per_mol": 0.2, "centre": "Si2", "centre's_charge": 1.51, "centre's_neighbours": [{"atoms": "Si2–Sb5", "group": "SbH₂, which leaves", "length_ang": 2.591, "bond_order": 0.91, "charge": 0.13}, {"atoms": "Si2–O1", "group": "OH", "length_ang": 1.679, "bond_order": 0.69, "charge": -0.88, "hydrogen_bonds_accepted": 1, "angle_from_the_leaving_atom": 119}, {"atoms": "Si2–O3", "group": "OH", "length_ang": 1.701, "bond_order": 0.66, "charge": -0.94, "hydrogen_bonds_accepted": 0, "angle_from_the_leaving_atom": 101}, {"atoms": "Si2–O4", "group": "OH", "length_ang": 1.666, "bond_order": 0.72, "charge": -0.92, "hydrogen_bonds_accepted": 0, "angle_from_the_leaving_atom": 119}, {"atoms": "Si2–O7", "group": "OH₂", "length_ang": 2.274, "bond_order": 0.22, "charge": -0.75, "hydrogen_bonds_accepted": 0, "angle_from_the_leaving_atom": 80}]}, {"point": "intermediate 1", "what": "an adduct", "molecules": "SbSiH₇O₄ + 3 H₂O", "free_energy_at_25_C_kJ_per_mol": {"ωB97M-V": 55.4, "PBE0-D3(BJ)": 58.1, "r²SCAN-D4": 54.7, "LC-ωPBE-D3(BJ)": 57.1, "ωB97M-V in C-PCM": 57.8}, "energy_without_thermal_terms_by_ωB97M-V_kJ_per_mol": -1.0, "centre": "Si2", "centre's_charge": 1.51, "centre's_neighbours": [{"atoms": "Si2–Sb5", "group": "SbH₂, which leaves", "length_ang": 2.599, "bond_order": 0.9, "charge": 0.11}, {"atoms": "Si2–O1", "group": "OH", "length_ang": 1.711, "bond_order": 0.65, "charge": -0.94, "hydrogen_bonds_accepted": 0, "angle_from_the_leaving_atom": 99}, {"atoms": "Si2–O3", "group": "OH", "length_ang": 1.679, "bond_order": 0.69, "charge": -0.88, "hydrogen_bonds_accepted": 1, "angle_from_the_leaving_atom": 118}, {"atoms": "Si2–O4", "group": "OH", "length_ang": 1.682, "bond_order": 0.69, "charge": -0.89, "hydrogen_bonds_accepted": 1, "angle_from_the_leaving_atom": 120}, {"atoms": "Si2–O7", "group": "OH₂", "length_ang": 2.159, "bond_order": 0.27, "charge": -0.73, "hydrogen_bonds_accepted": 0, "angle_from_the_leaving_atom": 86}], "imaginary_modes_counted_as_real_per_cm": ["35i"]}, {"point": "saddle 2", "what": "Between the two ends of its descents, Si2–Sb5 breaks and H22 moves from O9 to O6.", "unstable_mode_per_cm": "94i", "that_mode_mostly_changes": ["Si2–Sb5"], "free_energy_at_25_C_kJ_per_mol": {"ωB97M-V": 60.5, "PBE0-D3(BJ)": 60.6, "r²SCAN-D4": 55.7, "LC-ωPBE-D3(BJ)": 68.5, "ωB97M-V in C-PCM": 58.6}, "energy_without_thermal_terms_by_ωB97M-V_kJ_per_mol": 11.2, "centre": "Si2", "centre's_charge": 1.83, "centre's_neighbours": [{"atoms": "Si2–Sb5", "group": "SbH₂, which leaves", "length_ang": 3.309, "bond_order": 0.3, "charge": -0.44}, {"atoms": "Si2–O1", "group": "OH", "length_ang": 1.648, "bond_order": 0.75, "charge": -0.91, "hydrogen_bonds_accepted": 0, "angle_from_the_leaving_atom": 84}, {"atoms": "Si2–O3", "group": "OH", "length_ang": 1.644, "bond_order": 0.76, "charge": -0.91, "hydrogen_bonds_accepted": 0, "angle_from_the_leaving_atom": 85}, {"atoms": "Si2–O4", "group": "OH", "length_ang": 1.644, "bond_order": 0.76, "charge": -0.91, "hydrogen_bonds_accepted": 0, "angle_from_the_leaving_atom": 85}, {"atoms": "Si2–O9", "group": "OH₂", "length_ang": 1.738, "bond_order": 0.53, "charge": -0.74, "hydrogen_bonds_accepted": 0, "angle_from_the_leaving_atom": 179}], "other_changing_bonds": [{"atoms": "O6–H22", "length_ang": 1.494, "bond_order": 0.21}, {"atoms": "O9–H22", "length_ang": 1.04, "bond_order": 0.62}]}, {"point": "intermediate 2", "what": "an intermediate with the bond broken and a new group on the centre", "molecules": "SiH₄O₄ + SbH₂⁻ + H₃O⁺ + 2 H₂O", "free_energy_at_25_C_kJ_per_mol": {"ωB97M-V": 31.1, "PBE0-D3(BJ)": 27.8, "r²SCAN-D4": 23.4, "LC-ωPBE-D3(BJ)": 36.4, "ωB97M-V in C-PCM": 32.6}, "energy_without_thermal_terms_by_ωB97M-V_kJ_per_mol": -22.0, "centre": "Si2", "centre's_charge": 1.96, "centre's_neighbours": [{"atoms": "Si2–Sb5", "group": "SbH₂, which leaves", "length_ang": 4.246, "bond_order": 0, "charge": -0.53}, {"atoms": "Si2–O1", "group": "OH", "length_ang": 1.622, "bond_order": 0.79, "charge": -0.92, "hydrogen_bonds_accepted": 0, "angle_from_the_leaving_atom": 53}, {"atoms": "Si2–O3", "group": "OH", "length_ang": 1.631, "bond_order": 0.77, "charge": -0.91, "hydrogen_bonds_accepted": 0, "angle_from_the_leaving_atom": 155}, {"atoms": "Si2–O4", "group": "OH", "length_ang": 1.651, "bond_order": 0.7, "charge": -0.87, "hydrogen_bonds_accepted": 1, "angle_from_the_leaving_atom": 75}, {"atoms": "Si2–O6", "group": "OH", "length_ang": 1.644, "bond_order": 0.72, "charge": -0.89, "hydrogen_bonds_accepted": 1, "angle_from_the_leaving_atom": 88}]}, {"point": "saddle 3", "what": "Between the two ends of its descents, H19 moves from O8 to Sb5.", "unstable_mode_per_cm": "1287i", "that_mode_mostly_changes": ["O8–H19", "Sb5–H19"], "free_energy_at_25_C_kJ_per_mol": {"ωB97M-V": 31.3, "PBE0-D3(BJ)": 26.6, "r²SCAN-D4": 15.7, "LC-ωPBE-D3(BJ)": 36.7, "ωB97M-V in C-PCM": 30.9}, "energy_without_thermal_terms_by_ωB97M-V_kJ_per_mol": -10.2, "centre": "Si2", "centre's_charge": 1.97, "centre's_neighbours": [{"atoms": "Si2–Sb5", "group": "SbH₂, which leaves", "length_ang": 4.52, "bond_order": 0, "charge": -0.19}, {"atoms": "Si2–O1", "group": "OH", "length_ang": 1.631, "bond_order": 0.76, "charge": -0.91, "hydrogen_bonds_accepted": 0, "angle_from_the_leaving_atom": 113}, {"atoms": "Si2–O3", "group": "OH", "length_ang": 1.629, "bond_order": 0.76, "charge": -0.91, "hydrogen_bonds_accepted": 0, "angle_from_the_leaving_atom": 139}, {"atoms": "Si2–O4", "group": "OH", "length_ang": 1.643, "bond_order": 0.73, "charge": -0.89, "hydrogen_bonds_accepted": 1, "angle_from_the_leaving_atom": 57}, {"atoms": "Si2–O7", "group": "OH", "length_ang": 1.638, "bond_order": 0.73, "charge": -0.89, "hydrogen_bonds_accepted": 1, "angle_from_the_leaving_atom": 57}], "other_changing_bonds": [{"atoms": "Sb5–H19", "length_ang": 2.04, "bond_order": 0.54}, {"atoms": "O8–H19", "length_ang": 1.241, "bond_order": 0.4}]}, {"point": "the products' complex", "molecules": "SiH₄O₄ + SbH₃ + 3 H₂O", "free_energy_at_25_C_kJ_per_mol": {"ωB97M-V": -69.8, "PBE0-D3(BJ)": -57.6, "r²SCAN-D4": -68.2, "LC-ωPBE-D3(BJ)": -63.4, "ωB97M-V in C-PCM": -64.7}, "energy_without_thermal_terms_by_ωB97M-V_kJ_per_mol": -113.6, "centre": "Si2", "centre's_charge": 1.95, "centre's_neighbours": [{"atoms": "Si2–Sb5", "group": "SbH₃, which leaves", "length_ang": 4.601, "bond_order": 0, "charge": 0.34}, {"atoms": "Si2–O1", "group": "OH", "length_ang": 1.65, "bond_order": 0.7, "charge": -0.89, "hydrogen_bonds_accepted": 1}, {"atoms": "Si2–O3", "group": "OH", "length_ang": 1.635, "bond_order": 0.75, "charge": -0.92, "hydrogen_bonds_accepted": 0}, {"atoms": "Si2–O4", "group": "OH", "length_ang": 1.63, "bond_order": 0.76, "charge": -0.94, "hydrogen_bonds_accepted": 0}, {"atoms": "Si2–O6", "group": "OH", "length_ang": 1.629, "bond_order": 0.77, "charge": -0.94, "hydrogen_bonds_accepted": 0}]}], "barrier": {"at_25_C_kJ_per_mol": {"ωB97M-V": 60.5, "PBE0-D3(BJ)": 61.8, "r²SCAN-D4": 57.0, "LC-ωPBE-D3(BJ)": 68.5, "ωB97M-V in C-PCM": 58.6}, "range_over_the_methods_kJ_per_mol": 11.5, "that_range_as_percent_of_ωB97M-V's_barrier": 19, "by_ωB97M-V_it_runs": "from the separate reactants to saddle 2", "its_parts_by_ωB97M-V_kJ_per_mol": {"energy_in_a_vacuum": 64.3, "the_continuum": -53.1, "zero_point_energy": 5.4, "thermal_enthalpy": -1.4, "minus_T_times_entropy": 45.3}, "the_same_rise_by_the_structures'_B3LYP-D4_kJ_per_mol": 75.7}, "rates": [{"celsius": 25, "barrier_by_ωB97M-V_kJ_per_mol": 60.5, "log10_of_the_rate_per_second_in_pure_water": {"ωB97M-V": 2.2, "PBE0-D3(BJ)": 2.0, "r²SCAN-D4": 2.8, "LC-ωPBE-D3(BJ)": 0.8, "ωB97M-V in C-PCM": 2.5}}, {"celsius": 80, "barrier_by_ωB97M-V_kJ_per_mol": 69.5, "log10_of_the_rate_per_second_in_pure_water": {"ωB97M-V": 2.6, "PBE0-D3(BJ)": 2.4, "r²SCAN-D4": 3.1, "LC-ωPBE-D3(BJ)": 1.4, "ωB97M-V in C-PCM": 2.9}}, {"celsius": 160, "barrier_by_ωB97M-V_kJ_per_mol": 82.9, "log10_of_the_rate_per_second_in_pure_water": {"ωB97M-V": 3.0, "PBE0-D3(BJ)": 2.9, "r²SCAN-D4": 3.5, "LC-ωPBE-D3(BJ)": 2.0, "ωB97M-V in C-PCM": 3.2}}], "net_reaction": {"about": "That bond's reaction with the neutral reagent, between separate molecules in the continuum with no explicit water, each at 1 mol/L but for water, which is pure. Against eight measured equilibria, ωB97M-V's net reactions are 28 kJ/mol (109%) too favourable for the four in which HF replaces a borate's OH, and 6 (47%) off on average for the rest.", "smiles": "O + O[Si](O)(O)[SbH2] >> O[Si](O)(O)O + [SbH3]", "free_energy_at_25_C_kJ_per_mol": {"ωB97M-V": -97.0, "PBE0-D3(BJ)": -81.3, "r²SCAN-D4": -94.4, "LC-ωPBE-D3(BJ)": -88.8, "CCSD(T)": -93.6, "ωB97M-V in C-PCM": -101.3}, "energy_without_thermal_terms_by_ωB97M-V_kJ_per_mol": -80.9}, "other_saddles_or_held_points": {"about": "These are the structures' own B3LYP-D4 energies, with no thermal terms, above the reactants' complex. None is on the paths above.", "list": [{"between": ["intermediate 1", "an adduct"], "is_a_saddle": true, "energy_kJ_per_mol": 70.7, "changing_bonds_ang": ["O–H 1.26", "O–H 1.17"]}, {"between": ["intermediate 2", "an adduct"], "is_a_saddle": true, "energy_kJ_per_mol": 72.6, "changing_bonds_ang": ["Si–Sb 3.14"]}, {"between": ["the products' complex", "an intermediate with the bond broken and a new group on the centre"], "is_a_saddle": true, "energy_kJ_per_mol": 74.6, "changing_bonds_ang": ["O–H 2.04", "O–H 1.39", "O–H 1.08"]}, {"between": ["the reactants' complex", "intermediate 2"], "is_a_saddle": true, "energy_kJ_per_mol": 92.1, "changing_bonds_ang": ["Si–Sb 3.16", "O–H 1.51", "O–H 1.42", "O–H 1.04", "O–H 1.07"]}]}, "starts_in_the_search": 9639, "series": ["Si(OH)₃ bound to a dopant, in which what changes is the group that leaves", "Si(OH)₃–SbH₂ with each etchant"], "structures_ang": {"the separate cluster": ["O 0.815 0.222 -1.832", "Si -0.165 0.022 -0.521", "O -1.579 0.790 -0.883", "O -0.522 -1.587 -0.462", "Sb 0.919 0.973 1.632", "H 1.217 1.092 -1.980", "H -2.272 0.823 -0.206", "H 0.156 -2.198 -0.134", "H 1.815 -0.481 1.826", "H -0.384 0.344 2.561"], "the reactants' complex": ["O -1.357 -0.605 1.401", "Si 0.184 -0.155 1.733", "O 0.479 -0.975 3.136", "O 1.251 -0.712 0.600", "Sb 0.386 2.429 1.834", "O 1.674 0.945 -1.465", "O -0.512 -0.289 -2.589", "O 0.245 -2.546 -1.266", "O -2.376 0.596 -0.780", "H -1.778 -0.170 0.609", "H 1.368 -0.910 3.515", "H 1.484 -0.079 -0.139", "H -0.406 2.463 3.359", "H 1.929 2.307 2.583", "H 0.900 0.628 -1.990", "H -1.750 0.338 -1.501", "H -0.295 -1.187 -2.226", "H -0.697 -0.412 -3.532", "H 1.441 1.846 -1.190", "H 0.603 -2.023 -0.513", "H -0.499 -3.045 -0.893", "H -2.274 1.556 -0.688"], "saddle 1": ["O -0.842 0.276 1.107", "Si 0.217 -1.017 1.273", "O -0.015 -1.421 2.910", "O 1.814 -0.563 1.404", "Sb -0.347 -3.262 0.109", "O -1.396 0.374 -2.445", "O 0.725 -0.478 -0.877", "O -0.850 2.414 -0.650", "O 1.947 2.028 -1.023", "H -1.328 0.472 1.923", "H -0.807 -1.940 3.112", "H 2.169 -0.680 2.299", "H -1.464 -2.532 -0.970", "H -1.600 -3.609 1.239", "H -2.250 -0.025 -2.221", "H -1.345 1.195 -1.900", "H 2.450 2.243 -1.825", "H -0.065 -0.311 -1.446", "H 0.106 2.480 -0.850", "H -0.878 1.706 0.034", "H 2.522 2.289 -0.286", "H 1.238 0.361 -0.917"], "intermediate 1": ["O -0.199 -2.032 -1.997", "Si -0.215 -0.647 -0.993", "O 1.329 -0.152 -1.430", "O -1.492 0.192 -1.696", "Sb -0.517 -1.799 1.316", "O -2.840 1.757 0.145", "O -0.110 1.202 0.117", "O 3.354 0.321 0.395", "O 1.539 1.146 2.252", "H -0.904 -2.676 -1.840", "H 1.743 -0.771 -2.053", "H -1.923 -0.302 -2.410", "H -1.826 -0.787 1.774", "H -1.595 -2.971 0.662", "H -2.631 1.162 -0.609", "H -3.315 1.197 0.778", "H 0.441 1.195 0.947", "H -1.010 1.509 0.371", "H 3.905 1.047 0.065", "H 2.661 0.189 -0.295", "H 1.313 0.385 2.809", "H 2.295 0.837 1.691"], "saddle 2": ["O -0.564 -1.461 0.772", "Si -0.362 -1.049 -0.810", "O 0.999 -1.548 -1.585", "O -1.679 -0.574 -1.673", "Sb -1.461 -4.111 -1.415", "O -1.112 2.395 0.591", "O 1.052 3.016 2.189", "O 2.363 1.105 0.688", "O 0.217 0.565 -0.533", "H -0.898 -2.364 0.898", "H 0.963 -2.467 -1.897", "H -2.226 -1.309 -1.995", "H -0.232 -4.358 -2.609", "H -2.547 -3.528 -2.630", "H -0.431 2.690 1.244", "H -1.862 2.077 1.119", "H 1.393 3.923 2.123", "H 0.965 2.849 3.141", "H 2.690 0.381 1.246", "H 2.009 1.784 1.312", "H 1.136 0.708 -0.068", "H -0.413 1.277 -0.110"], "intermediate 2": ["O -2.484 0.068 1.044", "Si -2.138 0.583 -0.454", "O -3.605 0.815 -1.129", "O -1.202 -0.476 -1.307", "Sb 0.576 -1.010 2.396", "O -1.196 1.929 -0.507", "O 1.550 1.776 -0.119", "O 2.607 -2.176 -0.240", "O 1.446 -0.320 -1.550", "H -1.708 -0.216 1.606", "H -3.659 1.148 -2.037", "H -1.528 -1.383 -1.426", "H 0.733 -1.287 4.096", "H 1.392 0.512 2.554", "H 0.583 1.956 -0.175", "H -1.553 2.756 -0.147", "H 1.590 0.531 -0.972", "H 1.693 1.494 0.802", "H 2.192 -2.055 0.656", "H 2.350 -3.071 -0.519", "H 0.455 -0.467 -1.515", "H 1.905 -1.107 -1.056"], "saddle 3": ["O 1.052 -0.756 3.145", "Si 0.128 -0.424 1.843", "O -1.433 -0.575 2.282", "O 0.352 1.101 1.276", "Sb 2.587 0.484 -1.839", "O -1.632 2.080 -0.428", "O 0.490 -1.541 0.701", "O -0.662 0.424 -2.280", "O -1.424 -1.935 -1.298", "H 1.023 -0.165 3.914", "H -2.129 -0.337 1.651", "H 1.120 1.259 0.688", "H 2.553 1.427 -0.384", "H 2.671 -0.973 -0.904", "H -1.523 3.023 -0.626", "H -0.967 1.881 0.267", "H -0.773 -1.969 -0.563", "H 1.244 -1.352 0.103", "H 0.564 0.442 -2.090", "H -1.051 1.084 -1.630", "H -1.219 -2.698 -1.859", "H -0.972 -0.480 -1.970"], "the products' complex": ["O 1.595 0.252 -0.357", "Si 1.111 1.444 0.677", "O 2.290 2.576 0.684", "O 1.006 0.756 2.150", "Sb -1.043 -0.436 -2.928", "O -0.278 2.143 0.194", "O -0.913 -1.179 2.068", "O 0.608 -2.329 0.142", "O -2.419 0.530 0.498", "H 1.552 0.430 -1.311", "H 2.133 3.414 1.144", "H 0.314 0.059 2.272", "H -1.363 -0.383 -4.618", "H 0.098 -1.702 -3.138", "H -0.418 -1.762 1.435", "H -1.111 1.601 0.279", "H 1.037 -1.475 -0.087", "H -1.201 -1.743 2.801", "H -2.497 0.096 -0.368", "H 1.328 -2.895 0.460", "H -2.015 -0.154 1.084", "H 0.185 0.757 -3.082"]}, "run_times": ["search by a learned potential (OrbMol-v2) plus a model of solvation, 2 runs (12 to 22 atoms): 287 to 1,169 s each on 16 vCPUs (AMD EPYC).", "convergence of saddles, with the descents to their ends, by B3LYP-D4 in C-PCM water, in PySCF, 8 runs (22 atoms): 383 to 1,178 s each on 8 vCPUs (AMD EPYC).", "relaxation of the lowest candidates by B3LYP-D4 in C-PCM water, in PySCF, 4 runs (22 atoms): 320 to 441 s each on 8 vCPUs (AMD EPYC, Intel Xeon).", "vibrations by B3LYP-D4 in C-PCM water, in PySCF, 8 runs (22 atoms): 398 to 616 s each on 16 vCPUs (AMD EPYC, Intel Xeon).", "def2-TZVPD single points in PySCF, in four functionals in SMD water, and in ωB97M-V also in C-PCM and a vacuum, 17 runs (3 to 22 atoms): 18 to 856 s each on 4 vCPUs (AMD EPYC, Intel Xeon).", "search by a learned potential (OrbMol-v2) plus a model of solvation, 4 runs (3 to 10 atoms): 10 to 208 s each on 4 vCPUs (AMD EPYC).", "relaxation of the lowest candidates by B3LYP-D4 in C-PCM water, in PySCF, 5 runs (3 to 12 atoms): 12 to 133 s each on 4 vCPUs (AMD EPYC).", "vibrations by B3LYP-D4 in C-PCM water, in PySCF, 5 runs (3 to 12 atoms): 7 to 235 s each on 4 vCPUs (AMD EPYC, Intel Xeon)."]}